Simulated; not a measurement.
{"formula": "SrSbAs", "space_group": "P2_1/m", "property": "plasma frequency and Fermi velocity", "method": {"name": "r²SCAN+rVV10", "program": "The DFT code and BoltzTraP2 26.3.1", "known_error": "In our tests on 28 metals, its plasma frequencies missed the measured ones by 13% in the median and were mostly too high, most of all in the magnets Fe and FeSn, at 1.7 and 2.6 times the measured."}, "notes": ["BoltzTraP2 interpolated the bands from 7142 irreducible k-points. The sums over the Fermi surface are at 300 K, without spin–orbit coupling. The plasma frequency is Drude's, unscreened. All electrons are taken to have one mean free path λ, which isn't calculated. Correlations that make electrons heavier are left out."], "structure": {"cell": {"a": 4.493, "b": 4.236, "c": 9.226, "beta": 102.56}, "sites": [["Sr", "2e", 0.0885, 0.25, 0.1992], ["Sb", "2e", 0.7122, 0.25, 0.4875], ["As", "2e", 0.4668, 0.25, 0.9217]], "relaxed_in": "r²SCAN+rVV10", "starting_structure": "a calculated one, made by putting other elements into a structure from the Materials Project or the Crystallography Open Database and relaxing it with the learned potential PET-OMat"}, "values": {"plasma_frequency_eV": 2.88, "rms_fermi_velocity_1e5_m_per_s": 5.89, "resistivity_times_mean_free_path_1e-16_ohm_m2": 38.3, "lowest_plasma_frequency_eV": 1.28, "highest_plasma_frequency_eV": 4.01, "resistivity_times_mean_free_path_along_best_axis_1e-16_ohm_m2": 22.9, "resistivity_times_mean_free_path_along_worst_axis_1e-16_ohm_m2": 130}, "ground_state": {"method": "r²SCAN+rVV10", "program": "dft", "energy_above_hull_meV_per_atom": 0, "magnetic_order": "none"}, "notes_on_the_results": {"notes": ["The plasma frequency is 4.01 eV along b, 2.69 along a and 1.28 normal to the ab plane, with a root mean square of 2.88. On their own k-mesh, these sums have 0.26 states per eV and atom at the Fermi level.", "The resistivity times λ is 22.9 × 10⁻¹⁶ Ω m² along b, 37.3 at 2° from a and 130 at 2° from the normal to the ab plane, with a harmonic mean of 38.3."]}, "run_times": {"this_property": ["r²SCAN+rVV10 single point with band energies, 11 runs (6 atoms, 270 k-points): from 7 s (bands at 130 k-points) to 39 s (bands at 2,474 k-points) on 16 vCPUs (AMD EPYC), summing to 3.4 min.", "BoltzTraP2, band interpolation and Boltzmann transport, 4 runs (6 atoms, 3 bands): from 3 s (130 irreducible k-points) to 27 s (2,474 irreducible k-points) on 4 vCPUs (Intel Xeon), summing to 40 s.", "BoltzTraP2, band interpolation and Boltzmann transport (6 atoms, 3 bands, 7,142 irreducible k-points): 1.9 min on 32 vCPUs (Intel Xeon).", "Together these used 2.0 vCPU-hours."]}}